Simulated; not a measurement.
{"material": "amorphous SiO₂/largely crystalline HfO₂ with an oxide layer of 50% Cs and 50% Tl", "family": "dipole layers between amorphous silica and largely crystalline hafnia", "design": {"dopant": "Tl", "codopant": "Cs", "share": 50}, "added_cations_1e14_per_cm2": {"Cs": 3.63, "Tl": 3.63}, "method": "Learned potentials made this structure. NEP89 quenched the two films, and PET-MAD relaxed them, and then, with every mass set to 25 u, melted the middle of the stack at 5000 K, held it at 3200 K for 4.5 ps, cooled it to 1400 K in 9 ps and then to 100 K, and relaxed it. r²SCAN at 500 eV (PAW, Γ point, dipole correction) then relaxed it for up to 12 steps, towards 0.12 eV/Å. Atoms tagged 0 stayed where the potentials put them, and those tagged 2 moved as one body. The undoped stacks' and crystalline oxides' values were calculated beforehand in the DFT code, with the same PAW files. A threshold shift is the vacuum step of a blank, which is the same stack with a layer of HfO₂, less this stack's.", "check_against_measurements": "This method missed its check: for six elements, differences between mean shifts were 0.32 V off, where 0.25 was allowed and predicting no change gives 0.44. That supports a large change's direction, and not its size. The other quantities are unchecked. No measured shift was compared for Cs. No measured shift was compared for Tl.", "limits": "There is no silicon channel, gate metal or fixed charge, and the layer was put at the interface by hand. The potentials have no explicit long-range electrostatics. PET-MAD's energies favour large dipoles more than r²SCAN's do, so it probably exaggerates differences between layers. The slab's free faces can set its gap. The melt's height is fixed by an assumed volume for each oxide, which the added thickness mostly repeats.", "note": "This is one small glass. Its step scatters from glass to glass by 0.6 to 1.2 V, depending on the layer, so only the mean of many is a prediction. A state's shares are as the DFT code divides it among the atoms, and another division would give other shares.", "zero_of_the_shifts": "The blank only adds HfO₂ to HfO₂, which should shift nothing, yet its vacuum step lies 0.26 ± 0.05 V from that of the stack with no layer, for an unknown cause. So the zero of these shifts is unsure by about that much, and those from the blank were mostly more negative than the measured ones.", "threshold_shift_of_all_cells_V": {"mean": -1.722, "standard_error": 0.103, "cells": 122, "mean_from_the_stack_with_no_layer": -1.457}, "r2SCAN": {"vacuum_step_hafnia_less_silica_eV": 0.826, "slab_gap_eV": 3.155, "highest_filled_state_shares": {"O": 0.64, "Si": 0.01, "Hf": 0.04, "Tl": 0.31, "Cs": 0.0}, "lowest_empty_state_shares": {"O": 0.39, "Si": 0.08, "Hf": 0.05, "Tl": 0.47, "Cs": 0.01}, "threshold_shift_V": -1.56, "largest_force_left_eV_per_angstrom": 1.097, "dopants": {"Cs": {"effective_coordination_number": 7.01, "oxygen_bond_angstrom": 3.102, "share_of_its_oxygens_on_Si": 0.85, "share_of_its_oxygens_on_Hf": 0.19}, "Tl": {"effective_coordination_number": 3.16, "oxygen_bond_angstrom": 2.588, "share_of_its_oxygens_on_Si": 0.23, "share_of_its_oxygens_on_Hf": 0.77}}, "Si_O_Si_bridges": 44, "oxygens_on_one_Si": 8, "O_O_bonds": 0}, "structure_from_the_learned_potentials": {"cell_angstrom": [10.5, 10.5, 30.0], "elements": "O O Si O O O O O O O Si O O O Si Si O O Si Si O O Si Si O O Si O Si Si O Si Si Si Si Si O Si Si O Si O Si O O O O O Si O O O O O O Si O O O O O O O Si O O Si O O O O O O Hf Hf Hf O O O Hf O O O O O Hf O O O Hf Hf Hf O O O Hf O O O O O Hf O O O O O O O Hf O O O O Hf O Hf O O Hf Hf O O O Hf O O O O O Hf O Hf Hf Hf Hf O Hf O O O Hf O Hf Tl Cs O Cs O O O Cs Tl Tl Cs Tl", "tags": "101000101101001011110110100000111000111111111010111100001000001000010111221122212111221111121222212112122121221211111212211122222221111211122221111111111111", "positions_angstrom": [[8.43, 8.864, 10.097], [10.096, 2.97, 6.179], [0.98, 9.727, 11.285], [10.276, 7.886, 8.302], [8.275, 9.634, 7.658], [0.673, 5.413, 7.42], [8.196, 4.507, 10.574], [6.567, 9.819, 5.514], [1.088, 6.237, 9.852], [0.563, 0.708, 11.904], [7.968, 6.648, 6.528], [5.967, 6.273, 13.476], [10.433, 0.871, 7.723], [6.603, 4.826, 8.52], [6.248, 7.135, 12.209], [10.237, 1.318, 6.168], [6.374, 1.773, 12.374], [8.983, 1.993, 13.1], [7.577, 1.068, 13.248], [2.159, 5.501, 10.885], [8.426, 7.992, 5.672], [3.897, 2.106, 11.276], [5.154, 2.869, 12.134], [3.906, 7.888, 8.078], [3.37, 6.623, 11.011], [9.047, 0.356, 5.544], [1.273, 0.52, 8.554], [5.052, 3.951, 6.698], [8.095, 9.594, 6.046], [8.754, 8.41, 8.61], [5.716, 3.844, 10.92], [3.718, 8.183, 11.061], [3.2, 2.671, 9.905], [2.573, 0.771, 6.014], [4.541, 2.48, 7.149], [5.128, 10.182, 6.179], [2.463, 9.131, 11.633], [9.864, 1.814, 11.753], [8.659, 8.935, 11.704], [7.783, 7.789, 12.392], [6.66, 4.913, 10.169], [5.103, 8.348, 11.912], [0.735, 2.263, 17.654], [2.756, 4.209, 10.038], [1.69, 5.198, 12.349], [2.347, 10.496, 7.45], [7.224, 0.712, 14.724], [4.578, 6.407, 7.929], [9.274, 3.406, 10.115], [10.442, 3.303, 11.29], [6.366, 6.39, 10.735], [8.88, 1.804, 10.4], [7.896, 7.128, 8.097], [5.435, 1.147, 6.861], [3.135, 2.264, 6.353], [9.962, 4.317, 7.141], [8.104, 10.335, 12.242], [4.354, 2.448, 8.755], [2.32, 7.533, 7.839], [6.473, 6.124, 6.17], [8.878, 5.3, 6.418], [1.109, 0.936, 5.334], [4.043, 8.634, 9.52], [0.96, 6.769, 8.314], [9.624, 3.639, 8.588], [4.681, 8.892, 7.064], [5.628, 5.337, 7.321], [1.924, 1.767, 9.389], [3.78, 10.468, 5.255], [10.287, 8.766, 11.875], [10.074, 2.112, 18.891], [0.905, 9.908, 9.675], [5.792, 5.646, 22.735], [7.046, 2.144, 24.316], [0.966, 5.765, 20.677], [6.012, 2.116, 20.613], [8.515, 5.648, 22.921], [5.792, 2.145, 22.734], [5.754, 0.395, 24.691], [3.442, 3.927, 19.452], [5.753, 7.401, 24.69], [4.6, 3.875, 21.115], [1.935, 3.884, 20.885], [9.815, 3.683, 21.108], [0.5, 3.897, 24.682], [9.631, 7.396, 23.209], [9.869, 0.526, 21.054], [9.493, 6.988, 17.362], [9.925, 7.371, 20.995], [3.442, 0.41, 19.391], [8.601, 0.328, 19.489], [7.049, 9.143, 24.316], [2.165, 9.475, 18.858], [3.267, 2.147, 22.93], [5.795, 9.141, 22.733], [9.629, 3.896, 23.208], [0.5, 0.396, 24.683], [7.535, 9.18, 18.889], [8.516, 9.145, 22.922], [2.053, 2.306, 18.733], [1.605, 6.725, 16.191], [4.379, 7.399, 23.22], [9.979, 9.23, 19.137], [8.196, 7.394, 24.739], [2.941, 3.896, 24.742], [4.811, 5.27, 18.949], [5.753, 3.899, 24.691], [7.533, 5.549, 18.992], [8.194, 3.896, 24.735], [1.792, 9.145, 24.316], [10.038, 5.444, 19.277], [0.499, 7.396, 24.683], [1.96, 7.424, 20.651], [7.198, 7.402, 20.628], [5.973, 5.729, 20.539], [7.136, 0.342, 20.848], [8.546, 3.899, 19.558], [0.543, 5.64, 22.726], [0.861, 1.079, 16.648], [1.793, 5.644, 24.315], [7.048, 5.646, 24.316], [2.058, 5.387, 18.791], [4.609, 0.434, 21.098], [7.538, 2.132, 19.065], [9.63, 0.397, 23.21], [3.264, 9.149, 22.93], [2.94, 0.397, 24.745], [3.265, 5.648, 22.929], [0.539, 2.144, 22.728], [8.196, 0.395, 24.738], [4.381, 0.397, 23.221], [7.091, 3.892, 20.902], [8.754, 7.402, 19.245], [0.967, 9.135, 20.503], [5.965, 9.067, 20.527], [4.381, 3.899, 23.219], [4.889, 9.628, 18.924], [0.794, 2.173, 20.687], [4.761, 7.402, 21.06], [0.542, 9.142, 22.728], [8.513, 2.146, 22.922], [1.794, 2.146, 24.314], [2.939, 7.396, 24.743], [0.576, 5.686, 17.394], [3.596, 7.468, 17.827], [2.019, 2.292, 14.198], [1.955, 0.516, 20.847], [6.235, 4.213, 16.009], [0.43, 3.712, 16.939], [4.598, 2.202, 19.094], [4.629, 3.47, 13.479], [6.2, 0.346, 9.775], [3.505, 5.774, 14.068], [6.534, 9.406, 16.216], [9.692, 5.634, 13.526], [0.348, 9.041, 16.318]]}, "structure_after_r2SCAN": {"cell_angstrom": [10.5, 10.5, 30.0], "elements": "O O Si O O O O O O O Si O O O Si Si O O Si Si O O Si Si O O Si O Si Si O Si Si Si Si Si O Si Si O Si O Si O O O O O Si O O O O O O Si O O O O O O O Si O O Si O O O O O O Hf Hf Hf O O O Hf O O O O O Hf O O O Hf Hf Hf O O O Hf O O O O O Hf O O O O O O O Hf O O O O Hf O Hf O O Hf Hf O O O Hf O O O O O Hf O Hf Hf Hf Hf O Hf O O O Hf O Hf Tl Cs O Cs O O O Cs Tl Tl Cs Tl", "tags": "101000101101001011110110100000111000111111111010111100001000001000010111221122212111221111121222212112122121221211111212211122222221111211122221111111111111", "positions_angstrom": [[8.407, 8.877, 10.079], [10.096, 2.97, 6.179], [0.987, 9.694, 11.272], [10.276, 7.886, 8.302], [8.275, 9.634, 7.658], [0.673, 5.413, 7.42], [8.195, 4.448, 10.566], [6.567, 9.819, 5.514], [1.064, 6.219, 9.833], [0.566, 0.672, 11.88], [7.968, 6.648, 6.528], [5.998, 6.284, 13.516], [10.433, 0.871, 7.723], [6.603, 4.826, 8.52], [6.249, 7.098, 12.224], [10.237, 1.318, 6.168], [6.358, 1.74, 12.37], [8.948, 1.988, 13.055], [7.57, 1.032, 13.235], [2.155, 5.503, 10.849], [8.426, 7.992, 5.672], [3.896, 2.051, 11.245], [5.139, 2.84, 12.106], [3.906, 7.888, 8.078], [3.388, 6.597, 10.869], [9.047, 0.356, 5.544], [1.273, 0.52, 8.554], [5.052, 3.951, 6.698], [8.095, 9.594, 6.046], [8.754, 8.41, 8.61], [5.715, 3.78, 10.866], [3.728, 8.151, 11.04], [3.195, 2.653, 9.903], [2.573, 0.771, 6.014], [4.541, 2.48, 7.149], [5.128, 10.182, 6.179], [2.464, 9.08, 11.614], [9.857, 1.761, 11.73], [8.661, 8.917, 11.684], [7.773, 7.786, 12.366], [6.664, 4.874, 10.172], [5.115, 8.313, 11.875], [0.579, 1.507, 17.23], [2.735, 4.182, 10.04], [1.644, 5.275, 12.306], [2.347, 10.496, 7.45], [7.22, 0.657, 14.698], [4.578, 6.407, 7.929], [9.28, 3.354, 10.112], [10.451, 3.254, 11.27], [6.376, 6.341, 10.751], [8.894, 1.75, 10.354], [7.896, 7.128, 8.097], [5.435, 1.147, 6.861], [3.135, 2.264, 6.353], [9.962, 4.317, 7.141], [8.143, 10.325, 12.227], [4.354, 2.448, 8.755], [2.32, 7.533, 7.839], [6.473, 6.124, 6.17], [8.878, 5.3, 6.418], [1.109, 0.936, 5.334], [4.053, 8.656, 9.504], [0.96, 6.769, 8.314], [9.624, 3.639, 8.588], [4.681, 8.892, 7.064], [5.628, 5.337, 7.321], [1.917, 1.771, 9.37], [3.78, 10.468, 5.255], [10.284, 8.727, 11.823], [10.029, 1.175, 18.487], [0.93, 9.89, 9.658], [5.807, 4.919, 22.26], [7.062, 1.417, 23.841], [0.957, 5.062, 20.194], [6.005, 1.4, 20.15], [8.53, 4.922, 22.446], [5.808, 1.418, 22.259], [5.77, -0.331, 24.216], [3.409, 3.198, 18.976], [5.768, 6.674, 24.216], [4.611, 3.139, 20.628], [1.938, 3.162, 20.424], [9.81, 2.922, 20.601], [0.515, 3.17, 24.208], [9.646, 6.67, 22.734], [9.878, -0.271, 20.599], [9.49, 6.236, 16.865], [9.949, 6.699, 20.539], [3.442, -0.29, 18.955], [8.567, -0.418, 19.042], [7.064, 8.416, 23.841], [2.042, 8.917, 18.33], [3.282, 1.42, 22.456], [5.81, 8.415, 22.258], [9.644, 3.17, 22.733], [0.516, -0.331, 24.208], [7.483, 8.444, 18.428], [8.532, 8.419, 22.448], [1.955, 1.632, 18.213], [1.481, 5.158, 15.355], [4.394, 6.672, 22.746], [9.948, 8.482, 18.648], [8.211, 6.668, 24.264], [2.956, 3.17, 24.268], [4.75, 4.579, 18.502], [5.768, 3.172, 24.216], [7.488, 4.82, 18.497], [8.209, 3.17, 24.26], [1.807, 8.419, 23.841], [9.967, 4.787, 18.881], [0.514, 6.67, 24.208], [1.949, 6.74, 20.018], [7.214, 6.66, 20.163], [5.972, 4.997, 20.069], [7.129, -0.386, 20.408], [8.523, 3.173, 19.071], [0.558, 4.914, 22.252], [0.724, 0.463, 16.073], [1.808, 4.918, 23.84], [7.063, 4.92, 23.841], [1.979, 4.606, 18.297], [4.625, -0.28, 20.628], [7.505, 1.401, 18.638], [9.645, -0.329, 22.735], [3.28, 8.422, 22.455], [2.956, -0.33, 24.27], [3.28, 4.921, 22.454], [0.555, 1.418, 22.254], [8.211, -0.332, 24.263], [4.396, -0.329, 22.747], [7.105, 3.186, 20.432], [8.758, 6.662, 18.775], [0.903, 8.453, 20.054], [5.976, 8.334, 20.066], [4.396, 3.172, 22.744], [4.815, 8.847, 18.491], [0.789, 1.443, 20.23], [4.759, 6.672, 20.566], [0.557, 8.415, 22.253], [8.528, 1.419, 22.447], [1.809, 1.419, 23.84], [2.954, 6.67, 24.269], [0.508, 4.876, 16.918], [3.521, 6.796, 17.696], [1.906, 2.688, 14.046], [1.971, -0.189, 20.408], [6.222, 4.424, 15.648], [-0.024, 2.953, 16.725], [4.548, 1.469, 18.628], [4.579, 3.514, 13.388], [6.209, 0.35, 9.794], [3.002, 6.454, 13.996], [6.53, 8.936, 15.708], [9.505, 5.557, 13.459], [0.62, 8.642, 16.231]]}, "run_times": ["melt and quench of 2 cells with the learned potential PET-MAD, 64 runs (156 atoms): 1,880 to 4,487 s each on 4 vCPUs (AMD EPYC, Intel Xeon).", "r²SCAN relaxation, 124 runs (156 atoms): 123 to 1,184 s each on 16 vCPUs (AMD EPYC, Intel Xeon).", "HSE06 single point, 4 runs (156 atoms): 455 to 1,571 s each on 16 vCPUs (AMD EPYC, Intel Xeon)."]}